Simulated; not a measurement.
{"material": "amorphous Tm₂O₃ on monolayer WSe₂", "family": "amorphous insulators on monolayer channels", "design": {"channel": "WSe2", "host": "Tm", "guest": null, "share": 0.4, "nitrogen": 0}, "what": "one periodic stack of amorphous Tm₂O₃ and monolayer WSe₂, with two interfaces", "formula": "Tm46W12H8O73Se24", "method": "A stack is periodic, with one perfect trigonal prismatic sheet of 12 formula units between the two faces of a film of the insulator. The film was melted and quenched alone by the learned potential PET-MAD, with every mass set to 25 u, and four hydrogens on each face, which extra anions balance (two H₂O in an oxide). Restraints kept it within 21 Å, the anions apart, and each hydrogen on an anion near its face. That potential, with D3's dispersion, laid the sheet on the film and set the stack's height. Then r²SCAN+rVV10 relaxed its atoms for up to about eight steps at Γ, and r²SCAN at one other k-point lined up the sheet and the film's middle by the potentials at their atoms. The insulator's edges are medians over 6 cells of the glass alone, which PET-MAD quenched and r²SCAN relaxed. They are from PBE0 with 1/ε∞ of exact exchange, in one snapshot of PET-MAD's zero-point and 300 K vibrations. The sheet is cut from the 2H crystal, as r²SCAN+rVV10 relaxes that. Its edges are the free sheet's in HSE06, each moved as spin–orbit coupling moves r²SCAN's. The code is our DFT code, but for the crystal, the spin–orbit shifts and the glass's ε∞, which are VASP's.", "check_against_measurements": {"summary": "This method failed its check, against 20 barriers for holes by photoemission on MoS₂ and WS₂ of one or more layers. A change of insulator was 1.31 eV off (root mean square), where 0.5 was allowed and predicting no change gives 1.28. The values were 1.0 eV off, and the worst, one each of TiO₂ and ZnO, 2.5 eV. Three changes of channel on silica were 0.95 eV off, against 0.57. Six conduction edges by internal photoemission were from 0.4 eV too low to 1.4 eV too high. These figures are from before hydrogen was tethered to the anions in the melt. The channel's gap, which the barrier for electrons subtracts, is unchecked, as are the density, the permittivity and the bonds.", "properties": {}}, "known_limit": "Where our DFT code holds a lanthanide's 4f shell in the core, it uses pslibrary's PAW files with an added f projector. That projector was set by agreement with VASP, so a repeat in VASP isn't wholly independent.", "caveats": ["The barriers rest on the dipoles of the film's faces, which the potential and the assumed amount of hydrogen set, and the standard errors leave that out. The potential feels no long-range field, and nothing keeps a film unpolarised. So a stack's barriers are for the film's middle, between faces whose own can differ by 2 eV. An insulator that is grown on a sheet may meet it quite differently, and its screening of the sheet's gap isn't included.", "A stack has a gap if r²SCAN gives it over 0.3 eV at its one k-point. The others are averaged in, and the mean is unsound if they are the majority.", "The learned potential treated Tm as Lu. DFT has Tm with its 4f shell in the core, so the edges leave out any 4f levels.", "By our own rule, a cell is partly crystallised if its cations' strongest Bragg peak is over half a perfect crystal's. Glassy ones have 0.15 to 0.4 of it, and some lie between.", "The hybrid's gaps of these glasses can miss those of real films by about 2 eV either way. Silica's is 9.9 eV against a measured 8.9 (Afanas'ev and Stesmans, 2000).", "The quick quench leaves defects in some films, such as molecules of water, or silicon with under four anions."], "this_stack": {"electron_barrier_ev": 2.32, "hole_barrier_ev": 1.575, "r2scan_gap_at_one_k_point_ev": 2.068}, "mean_of_all_stacks": {"electron_barrier_ev": 2.587, "hole_barrier_ev": 1.307, "percent_with_a_gap": 100.0}, "partly_crystallised": false, "strongest_bragg_peak_of_the_cations": 0.25, "closest_pair_across_without_hydrogen": {"atoms": "Se–O", "angstrom": 2.93}, "hydrogens_on_no_anion": 0, "oxygens_with_two_or_more_hydrogens": 0, "quench_ps": 15.0, "structure_from_learned_potential": {"lattice_angstrom": [[11.424, 0.0, 0.0], [-5.712, 9.894, 0.0], [0.0, 0.0, 23.965]], "sites_fractional": [["W", 0.1448, 0.6474, 0.0614], ["Se", 0.8105, 0.3115, 0.9918], ["Se", 0.8085, 0.3118, 0.1275], ["W", 0.3112, 0.9792, 0.062], ["Se", 0.9789, 0.6475, 0.9915], ["Se", 0.9764, 0.6445, 0.1303], ["W", 0.1445, 0.1451, 0.0625], ["Se", 0.81, 0.8128, 0.9933], ["Se", 0.8117, 0.8124, 0.1321], ["W", 0.3088, 0.4773, 0.0633], ["Se", 0.9779, 0.1449, 0.9935], ["Se", 0.9792, 0.148, 0.1322], ["W", 0.4777, 0.8126, 0.0633], ["Se", 0.1453, 0.4797, 0.9925], ["Se", 0.1418, 0.4807, 0.1311], ["W", 0.4767, 0.3113, 0.0616], ["Se", 0.1446, 0.9791, 0.9927], ["Se", 0.1441, 0.9779, 0.1315], ["W", 0.6446, 0.6459, 0.063], ["Se", 0.3095, 0.312, 0.9929], ["Se", 0.3108, 0.3114, 0.1315], ["W", 0.812, 0.9795, 0.0634], ["Se", 0.4758, 0.6426, 0.9952], ["Se", 0.4766, 0.6445, 0.1326], ["W", 0.6409, 0.1443, 0.0615], ["Se", 0.3136, 0.8133, 0.9925], ["Se", 0.3105, 0.8125, 0.1318], ["W", 0.8109, 0.4806, 0.0602], ["Se", 0.476, 0.145, 0.9917], ["Se", 0.4767, 0.1458, 0.1316], ["W", 0.9776, 0.8125, 0.0619], ["Se", 0.6428, 0.4801, 0.9921], ["Se", 0.6452, 0.4782, 0.1306], ["W", 0.9786, 0.3128, 0.0614], ["Se", 0.6461, 0.9795, 0.9948], ["Se", 0.6444, 0.9802, 0.1326], ["O", 0.1367, 0.0533, 0.2777], ["O", 0.8695, 0.6418, 0.438], ["Tm", 0.4401, 0.4994, 0.522], ["O", 0.9211, 0.4306, 0.4535], ["O", 0.4121, 0.1569, 0.6322], ["Tm", 0.1031, 0.5334, 0.2748], ["O", 0.7045, 0.2661, 0.5535], ["Tm", 0.4398, 0.7421, 0.4044], ["Tm", 0.659, 0.8452, 0.5388], ["O", 0.0319, 0.9584, 0.7618], ["O", 0.3925, 0.8878, 0.5692], ["Tm", 0.3954, 0.519, 0.2946], ["Tm", 0.7515, 0.4417, 0.4858], ["O", 0.2167, 0.5972, 0.4379], ["Tm", 0.2035, 0.7387, 0.7317], ["O", 0.9462, 0.5338, 0.3342], ["Tm", 0.0396, 0.6216, 0.412], ["O", 0.4475, 0.4498, 0.8204], ["O", 0.6137, 0.2459, 0.7146], ["O", 0.1231, 0.6071, 0.5841], ["O", 0.6987, 0.0275, 0.8151], ["O", 0.4169, 0.9263, 0.4411], ["Tm", 0.5457, 0.0931, 0.3708], ["Tm", 0.8873, 0.7258, 0.7594], ["O", 0.2607, 0.3884, 0.5694], ["O", 0.6378, 0.2232, 0.4467], ["Tm", 0.0268, 0.8385, 0.2996], ["Tm", 0.1299, 0.1949, 0.5175], ["Tm", 0.5286, 0.369, 0.7672], ["O", 0.8813, 0.8641, 0.3547], ["O", 0.6714, 0.2625, 0.3209], ["O", 0.1336, 0.7354, 0.255], ["O", 0.0192, 0.2041, 0.4411], ["O", 0.0647, 0.9947, 0.4699], ["O", 0.7699, 0.774, 0.8152], ["Tm", 0.4498, 0.3621, 0.4039], ["O", 0.0325, 0.8401, 0.5968], ["O", 0.2693, 0.8929, 0.672], ["O", 0.4707, 0.6904, 0.7894], ["O", 0.5209, 0.4294, 0.5916], ["O", 0.7382, 0.5141, 0.7786], ["O", 0.4249, 0.5462, 0.3874], ["Tm", 0.8502, 0.2532, 0.3239], ["O", 0.8931, 0.3895, 0.2468], ["O", 0.4156, 0.0415, 0.2879], ["Tm", 0.7069, 0.9122, 0.319], ["O", 0.6557, 0.8233, 0.4009], ["O", 0.7719, 0.1008, 0.3882], ["Tm", 0.013, 0.2749, 0.7277], ["O", 0.3834, 0.1524, 0.3838], ["O", 0.2967, 0.6417, 0.32], ["O", 0.1901, 0.3716, 0.6768], ["Tm", 0.8686, 0.9792, 0.8012], ["O", 0.8772, 0.065, 0.7167], ["Tm", 0.9604, 0.6358, 0.6212], ["O", 0.2106, 0.4201, 0.2445], ["O", 0.1523, 0.1139, 0.6052], ["O", 0.4013, 0.1544, 0.8114], ["Tm", 0.3105, 0.8376, 0.3024], ["O", 0.4577, 0.6948, 0.4999], ["Tm", 0.8054, 0.1478, 0.5931], ["Tm", 0.3366, 0.5016, 0.7475], ["Tm", 0.32, 0.2981, 0.6408], ["Tm", 0.8237, 0.4242, 0.7283], ["O", 0.4858, 0.4768, 0.7025], ["O", 0.343, 0.0864, 0.5136], ["O", 0.987, 0.2644, 0.5456], ["Tm", 0.9508, 0.7835, 0.5093], ["Tm", 0.242, 0.9775, 0.4382], ["Tm", 0.1972, 0.1498, 0.7989], ["Tm", 0.5753, 0.6479, 0.8476], ["O", 0.5592, 0.7277, 0.6137], ["O", 0.6287, 0.0383, 0.6417], ["O", 0.1624, 0.8362, 0.3636], ["O", 0.9941, 0.6288, 0.7183], ["O", 0.1362, 0.7839, 0.4847], ["O", 0.8285, 0.7585, 0.6823], ["O", 0.0598, 0.3605, 0.3366], ["Tm", 0.3456, 0.1716, 0.296], ["O", 0.493, 0.9481, 0.7353], ["O", 0.5888, 0.49, 0.4686], ["O", 0.5171, 0.8994, 0.3355], ["O", 0.5997, 0.7105, 0.278], ["O", 0.8367, 0.6757, 0.257], ["Tm", 0.8432, 0.2251, 0.4652], ["Tm", 0.7524, 0.4665, 0.2977], ["O", 0.3076, 0.652, 0.6981], ["Tm", 0.1927, 0.405, 0.4064], ["Tm", 0.7033, 0.6642, 0.4083], ["O", 0.2986, 0.3402, 0.4657], ["O", 0.8564, 0.2823, 0.7712], ["O", 0.7581, 0.4919, 0.6563], ["Tm", 0.1072, 0.4203, 0.605], ["O", 0.1642, 0.3127, 0.7863], ["O", 0.8743, 0.1044, 0.2819], ["O", 0.539, 0.7951, 0.8886], ["Tm", 0.3999, 0.0756, 0.715], ["Tm", 0.464, 0.8582, 0.8169], ["O", 0.8382, 0.9758, 0.5927], ["O", 0.478, 0.3763, 0.2562], ["O", 0.7873, 0.8139, 0.486], ["Tm", 0.9629, 0.961, 0.6503], ["Tm", 0.886, 0.982, 0.425], ["O", 0.8361, 0.5896, 0.5516], ["Tm", 0.2533, 0.9828, 0.5898], ["Tm", 0.0961, 0.2249, 0.2813], ["Tm", 0.6382, 0.6057, 0.6467], ["O", 0.703, 0.0401, 0.5136], ["Tm", 0.2663, 0.7154, 0.5164], ["Tm", 0.6977, 0.1028, 0.7247], ["O", 0.2674, 0.816, 0.8095], ["O", 0.6299, 0.4928, 0.3546], ["O", 0.0266, 0.0787, 0.861], ["Tm", 0.4538, 0.8348, 0.6481], ["Tm", 0.5246, 0.0708, 0.5092], ["O", 0.3193, 0.2107, 0.7255], ["O", 0.2789, 0.3134, 0.3386], ["O", 0.9148, 0.3218, 0.6565], ["Tm", 0.6142, 0.3113, 0.6185], ["H", 0.4849, 0.3785, 0.2161], ["H", 0.8637, 0.3372, 0.213], ["H", 0.8616, 0.6725, 0.2188], ["H", 0.6674, 0.6883, 0.2653], ["H", 0.0282, 0.1327, 0.8922], ["H", 0.4234, 0.1294, 0.8465], ["H", 0.743, 0.1211, 0.8274], ["H", 0.5838, 0.8527, 0.92]]}, "structure_after_r2scan": {"lattice_angstrom": [[11.424, 0.0, 0.0], [-5.712, 9.894, 0.0], [0.0, 0.0, 23.965]], "sites_fractional": [["W", 0.0908, 0.6189, 0.0578], ["Se", 0.7563, 0.2839, 0.9875], ["Se", 0.7533, 0.2841, 0.1262], ["W", 0.2558, 0.9508, 0.0581], ["Se", 0.9249, 0.6197, 0.9876], ["Se", 0.9231, 0.6165, 0.127], ["W", 0.0895, 0.1173, 0.0584], ["Se", 0.7583, 0.7852, 0.9892], ["Se", 0.756, 0.7847, 0.1281], ["W", 0.2556, 0.45, 0.0591], ["Se", 0.9228, 0.1182, 0.989], ["Se", 0.9232, 0.1187, 0.1284], ["W", 0.4218, 0.7835, 0.0583], ["Se", 0.0901, 0.4511, 0.9885], ["Se", 0.09, 0.4525, 0.128], ["W", 0.4218, 0.2839, 0.057], ["Se", 0.0895, 0.9512, 0.9883], ["Se", 0.0896, 0.9505, 0.1285], ["W", 0.5886, 0.6192, 0.0578], ["Se", 0.2544, 0.2841, 0.9883], ["Se", 0.2568, 0.2835, 0.1284], ["W", 0.7564, 0.9518, 0.0586], ["Se", 0.4191, 0.6152, 0.9891], ["Se", 0.4223, 0.6173, 0.1288], ["W", 0.5881, 0.1178, 0.0575], ["Se", 0.2568, 0.785, 0.9879], ["Se", 0.2564, 0.7849, 0.1282], ["W", 0.7572, 0.4519, 0.0564], ["Se", 0.4214, 0.117, 0.9876], ["Se", 0.4223, 0.1186, 0.1276], ["W", 0.9238, 0.7848, 0.0584], ["Se", 0.5893, 0.453, 0.9872], ["Se", 0.5908, 0.4521, 0.1253], ["W", 0.9226, 0.285, 0.0582], ["Se", 0.5886, 0.9512, 0.9891], ["Se", 0.5888, 0.9517, 0.1279], ["O", 0.1547, 0.0662, 0.2762], ["O", 0.8783, 0.6491, 0.44], ["Tm", 0.4545, 0.5109, 0.5236], ["O", 0.9316, 0.441, 0.4562], ["O", 0.4277, 0.1645, 0.634], ["Tm", 0.115, 0.5395, 0.2736], ["O", 0.719, 0.2735, 0.556], ["Tm", 0.4537, 0.7533, 0.4049], ["Tm", 0.6703, 0.855, 0.5386], ["O", 0.0611, 0.9738, 0.7693], ["O", 0.4086, 0.8987, 0.5708], ["Tm", 0.4126, 0.5322, 0.2959], ["Tm", 0.7615, 0.4512, 0.4886], ["O", 0.2286, 0.6085, 0.437], ["Tm", 0.228, 0.7461, 0.7386], ["O", 0.9501, 0.5249, 0.3336], ["Tm", 0.0467, 0.6273, 0.4112], ["O", 0.443, 0.4248, 0.8195], ["O", 0.6299, 0.2512, 0.7172], ["O", 0.1418, 0.6203, 0.5854], ["O", 0.7127, 0.023, 0.8212], ["O", 0.4264, 0.9336, 0.4431], ["Tm", 0.5597, 0.1024, 0.3718], ["Tm", 0.9165, 0.7468, 0.7619], ["O", 0.2755, 0.3955, 0.5709], ["O", 0.6479, 0.2355, 0.4484], ["Tm", 0.0392, 0.8541, 0.2998], ["Tm", 0.1434, 0.2039, 0.5181], ["Tm", 0.5423, 0.3683, 0.763], ["O", 0.8968, 0.8818, 0.3539], ["O", 0.6785, 0.271, 0.3199], ["O", 0.1423, 0.7412, 0.2551], ["O", 0.0331, 0.2161, 0.4428], ["O", 0.0753, 0.0027, 0.4715], ["O", 0.8095, 0.7935, 0.8223], ["Tm", 0.4626, 0.3674, 0.4055], ["O", 0.0444, 0.8468, 0.5992], ["O", 0.2811, 0.8963, 0.6743], ["O", 0.5202, 0.6888, 0.7815], ["O", 0.5391, 0.4386, 0.5923], ["O", 0.744, 0.531, 0.7841], ["O", 0.4428, 0.5587, 0.3889], ["Tm", 0.8652, 0.2728, 0.3249], ["O", 0.904, 0.3944, 0.2419], ["O", 0.4272, 0.0481, 0.2868], ["Tm", 0.7221, 0.928, 0.3197], ["O", 0.6712, 0.838, 0.4022], ["O", 0.7829, 0.1152, 0.3883], ["Tm", 0.0248, 0.2829, 0.7294], ["O", 0.3939, 0.157, 0.3834], ["O", 0.3103, 0.6491, 0.3191], ["O", 0.2039, 0.3754, 0.678], ["Tm", 0.9006, 0.9969, 0.8062], ["O", 0.8927, 0.0716, 0.7204], ["Tm", 0.9789, 0.6444, 0.6247], ["O", 0.2255, 0.4304, 0.243], ["O", 0.166, 0.1202, 0.6059], ["O", 0.4212, 0.1539, 0.8096], ["Tm", 0.3198, 0.8449, 0.3037], ["O", 0.4698, 0.7054, 0.5002], ["Tm", 0.8169, 0.1571, 0.5958], ["Tm", 0.3506, 0.5054, 0.7461], ["Tm", 0.3356, 0.3052, 0.6405], ["Tm", 0.8403, 0.4352, 0.734], ["O", 0.5003, 0.4793, 0.7011], ["O", 0.3517, 0.0922, 0.5148], ["O", 0.0006, 0.2719, 0.5487], ["Tm", 0.9616, 0.7908, 0.5114], ["Tm", 0.251, 0.9853, 0.4386], ["Tm", 0.2354, 0.1884, 0.8062], ["Tm", 0.6136, 0.6279, 0.8386], ["O", 0.5702, 0.7317, 0.6132], ["O", 0.6431, 0.041, 0.6478], ["O", 0.1686, 0.8419, 0.364], ["O", 0.0137, 0.638, 0.7246], ["O", 0.1454, 0.7917, 0.4849], ["O", 0.8475, 0.7715, 0.6857], ["O", 0.0773, 0.3715, 0.3366], ["Tm", 0.3652, 0.1844, 0.2949], ["O", 0.4951, 0.9439, 0.7418], ["O", 0.6013, 0.5005, 0.4698], ["O", 0.5288, 0.9082, 0.3367], ["O", 0.6146, 0.7238, 0.2779], ["O", 0.8516, 0.6882, 0.2573], ["Tm", 0.8566, 0.2358, 0.4669], ["Tm", 0.755, 0.4732, 0.2961], ["O", 0.3218, 0.6562, 0.6989], ["Tm", 0.2078, 0.4166, 0.4067], ["Tm", 0.7104, 0.6721, 0.4097], ["O", 0.3124, 0.3502, 0.4667], ["O", 0.8651, 0.2847, 0.775], ["O", 0.7737, 0.5022, 0.6628], ["Tm", 0.1241, 0.4312, 0.6069], ["O", 0.1774, 0.3326, 0.7888], ["O", 0.8888, 0.1204, 0.2819], ["O", 0.5674, 0.7592, 0.8887], ["Tm", 0.4103, 0.0803, 0.716], ["Tm", 0.4924, 0.8377, 0.8193], ["O", 0.8487, 0.9829, 0.5942], ["O", 0.5037, 0.3931, 0.2562], ["O", 0.7989, 0.8221, 0.4871], ["Tm", 0.9767, 0.9723, 0.6507], ["Tm", 0.899, 0.9925, 0.426], ["O", 0.8472, 0.5971, 0.5566], ["Tm", 0.2649, 0.989, 0.5916], ["Tm", 0.111, 0.236, 0.282], ["Tm", 0.6573, 0.6164, 0.6478], ["O", 0.7161, 0.0517, 0.5158], ["Tm", 0.2806, 0.7283, 0.5154], ["Tm", 0.7051, 0.1017, 0.7311], ["O", 0.2894, 0.767, 0.82], ["O", 0.6404, 0.5016, 0.3553], ["O", 0.0566, 0.1183, 0.8654], ["Tm", 0.4658, 0.8394, 0.6485], ["Tm", 0.5352, 0.0811, 0.5104], ["O", 0.3317, 0.219, 0.7268], ["O", 0.2966, 0.3255, 0.3386], ["O", 0.9306, 0.339, 0.6595], ["Tm", 0.6323, 0.3219, 0.6218], ["H", 0.5064, 0.3979, 0.216], ["H", 0.8749, 0.3312, 0.2114], ["H", 0.8878, 0.6805, 0.2219], ["H", 0.6835, 0.7044, 0.2641], ["H", 0.0621, 0.2005, 0.8788], ["H", 0.4496, 0.1263, 0.8424], ["H", 0.7509, 0.1136, 0.8365], ["H", 0.6404, 0.8256, 0.9111]]}, "definitions": "The barrier for holes is the channel's valence edge less the insulator's, and that for electrons is the insulator's conduction edge less the channel's. By our own rule, the glass's valence edge passes over one filled level for every 20 anions, which in oxides usually puts it 0.2 to 0.7 eV under the highest, and with nitrogen can put it further. Its conduction edge passes over up to as many empty levels that are spread over fewer than ten atoms.", "run_times": ["r²SCAN and HSE06 on the channel in our DFT code, 2 runs (3 to 12 atoms): 24 to 45 s each on 16 vCPUs (AMD EPYC, Intel Xeon).", "melt, quench and vibrations of the glass with PET-MAD, 6 runs (100 atoms): 1,040 to 2,305 s each on 4 vCPUs (AMD EPYC, Intel Xeon).", "r²SCAN relaxation of the glass in our DFT code, 6 runs (100 atoms): 101 to 878 s each on 16 vCPUs (AMD EPYC, Intel Xeon).", "levels of the glass in our DFT code, once with HSE06 and twice with dielectric-dependent PBE0, 6 runs (100 atoms): 205 to 472 s each on 16 vCPUs (AMD EPYC, Intel Xeon).", "melt and quench of the film with PET-MAD, 16 runs (127 atoms): 1,389 to 2,762 s each on 4 vCPUs (AMD EPYC).", "relaxation of the sheet on the film with PET-MAD and D3, 16 runs (163 atoms): 374 to 580 s each on 4 vCPUs (AMD EPYC, Intel Xeon).", "r²SCAN+rVV10 relaxation of the stack in our DFT code, 16 runs (163 atoms): 100 to 180 s each on 16 vCPUs (AMD EPYC)."]}